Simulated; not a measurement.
{"formula": "SbO2F", "space_group": "Pnna", "property": "refractive index and optical absorption", "method": {"name": "r²SCAN by independent particles, moved to HSE06's gap, without excitons, local fields, phonons or spin–orbit coupling", "program": "dft", "known_error": "In our tests on 54 crystals with direct gaps over 1.2 eV, it missed the refractive index measured below the gap by 3% on average, while Abbe numbers were about a quarter too high, and absorption near the edge was often only half the measured."}, "notes": ["If p, d or f levels of Sb form a band edge, spin–orbit coupling mixes them, which can brighten a weak or forbidden transition, though not one that parity forbids, and can shrink the spread between polarisations.", "The onsets share the error of HSE06's gap. In our tests on 31 oxides and halides of Zn, Cd, Ga, In, Ge, Sn or Sb, HSE06's gap was nearly always narrower than the measured one, by 0.55 eV on average.", "The remaining notes are on the crystal's structure and ground state.", "The gap in r²SCAN is typically 20 to 30% too narrow, by our tests."], "caution": "The crystal's structure or ground state is in some doubt; see the notes after the results.", "values": {"refractive_index_at_long_wavelengths": 1.77, "electronic_permittivity": 3.13, "refractive_index_at_589_nm": 1.8, "refractive_index_at_589_nm_by_polarisation": {"along a": 1.88, "along b": 1.77, "along c": 1.75}, "birefringence_at_long_wavelengths": 0.128, "birefringence_at_589_nm": 0.129, "abbe_number": 31, "onset_of_direct_absorption_at_1_per_μm_eV": 3.79, "onset_above_band_gap_eV": 0.27, "onset_of_direct_absorption_at_10_per_μm_eV": 4.88, "direct_absorption_at_589_nm_per_μm": 0, "efficiency_of_an_ideal_solar_cell_0.5_μm_thick_by_direct_absorption_percent": 0.3}, "structure": {"cell": {"a": 5.43, "b": 4.819, "c": 8.6}, "sites": [["Sb", "4c", 0.25, 0, 0.0664], ["O", "8e", 0.0473, 0.2205, 0.9224], ["F", "4d", 0.1326, 0.25, 0.25]], "relaxed_in": "r²SCAN", "starting_structure": "a calculated one from the Alexandria database"}, "ground_state": {"method": "r²SCAN", "program": "dft", "energy_above_hull_meV_per_atom": 132, "magnetic_order": "none"}, "notes_on_the_results": {"notes": ["Every transition is moved up by 1.03 eV, which makes the least direct gap 3.69 eV, as in HSE06. The band gap in HSE06 is 3.52 eV, and without phonons nothing is absorbed between the two.", "The transition across r²SCAN's least direct gap, at Γ, is weak: its Kane energy 2|p|²/m is 0.29 eV, as a mean over polarisations (0.00 along a, 0.00 along b and 0.88 along c). The first transition at that point whose mean Kane energy is 1 eV or more lies 0.82 eV higher.", "Some polarisation reaches 1 per μm at 3.73 eV, and at 4.70 eV all of them do, a spread of 0.96 eV. By axis, it is first reached at 4.70 eV along a, 3.78 eV along b and 3.73 eV along c.", "Up to 11 eV, the mean ε₂, smoothed by 0.1 eV, has peaks of 2.0 at 7.9 eV and 4.5 at 10.1 eV.", "The remaining notes are on the crystal's structure and ground state.", "The crystal lies 132 meV per atom above another structure of this formula, one from our own calculations in space group P2_1/c, whose strongest bonds, judged by their lengths, form layers."]}, "run_times": {"this_property": ["HSE06 single point with band energies (16 atoms, 75 k-points, bands at 8 k-points): 38 s on 16 vCPUs (Intel Xeon).", "r²SCAN single point with independent-particle optics (16 atoms, 90 k-points, 117 bands, k·p interpolation between the k-points): 59 s on 4 vCPUs (Intel Xeon).", "r²SCAN single point with independent-particle optics (16 atoms, 90 k-points, 1 k-point for the optics, 26 empty bands): 17 s on 4 vCPUs (Intel Xeon).", "Together these used 15 vCPU-minutes."]}}